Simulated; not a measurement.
{"title": "The residual resistivity of TiSi2 (C54) with Re on sites of Ti, 11.9 for each 100 of all its sites, which is 36% of its Ti sites", "composition, at.%": {"Ti": 21.4, "Si": 66.7, "Re": 11.9}, "the perfect crystal": "TiSi2 (C54), Fddd (70)", "series": ["The residual resistivity of TiSi2 (C54) with Re on sites of Ti", "The residual resistivity of TiSi2 (C54) with defects, about 12 for each 100 of all the crystal's sites", "The residual resistivity of silicides with Re on sites of the other element, about 12 for each 100 of all the crystal's sites"], "method": "The Kubo–Greenwood formula, summed by our own script on the levels and velocities of plane-wave PAW DFT in VASP 6.6.1, in r²SCAN, PBEsol and LDA, all on structures that PBEsol relaxed at 400 eV on 2×2×2 k-points. Each method has one self-consistent run on each cell, on 8 other inequivalent k-points, at 400 eV, with a Gaussian smearing of 0.1 eV and the PBE PAW datasets Si, Ti_pv and Re. The runs have no spin, and no moments were tried. A periodic cell conducts perfectly by itself, so each one's conductivity, as a mean over directions, was summed with an added scattering rate η of 0.1 to 0.5 eV (a Lorentzian's half width), and fitted to 1/(ρ + aη) + cη. The result is the cells' mean ρ, and the extrapolation is our own. The atoms are at rest, so it leaves out phonons, as well as grain boundaries, surfaces, spin–orbit coupling and localisation beyond the cell.", "structures found by": "Three supercells of different shapes each had 70 Ti and 140 Si sites. In each, 25 random Ti atoms were replaced by Re. Each cell was shaken and relaxed on the learned potential PET-MAD, and PBEsol then relaxed its atoms and its cell. The disorder is frozen in, and wasn't annealed. We didn't calculate whether the crystal would hold so much, or would hold it in this form, so a real film may instead have other defects, clusters or a second phase.", "our tests": "We compared about 680 of our results with about 3 defects for each 100 sites, in PBEsol, with the dilute limit by another method and program, which they needn't match exactly. In hosts with ample carriers, about 530 defects with no spin gave a median of 0.99 times that limit, with four fifths between 0.78 and 1.22 times, and all between 0.3 and 2.5. Another 70 weak scatterers, whose limit is under 5 µΩ·cm, gave 0.8 to 2.3 times, and 34 that were run with spin 0.2 to 1.9. In semimetals and other hosts with few carriers, 46 gave 0.1 to 3.3 times. That leaves out the cases that we call unresolved and ten whose guests lay in another place, and no larger amount was compared. The functionals share these errors, so their spread is no bound on them.", "lab check": "This method narrowly passed its lab check on crystals. r²SCAN (or PBEsol, for three with moments) was off by a factor of 1.32 on average, where our limit for passing is 1.35, against the measured residual resistivities of 21 crystals with 2 to 26% of vacancies or solutes. It gave 0.6 to 1.3 times the measured value, but 3.5 times for one nitride whose perfect crystal is unstable. It put in the right order all ten pairs that differ only in amount, and whose measured values differ by over 20%. None had interstitials or exchanged atoms, and none was of NiAl, TiN, Ru, Mo, Rh or Ir.", "results": {"r²SCAN": {"the residual resistivity, in µΩ·cm": 264, "the same from each cell alone, µΩ·cm": [252, 267, 273], "the same from η of 0.2 to 0.6 eV, µΩ·cm": 267, "the same for the perfect crystal, which should give zero, µΩ·cm": 1.1, "states at the Fermi level, per eV and atom": 0.32, "the perfect crystal's states there": 0.36}, "PBEsol": {"the residual resistivity, in µΩ·cm": 247, "the same from each cell alone, µΩ·cm": [235, 254, 252], "the same from η of 0.2 to 0.6 eV, µΩ·cm": 250, "the same for the perfect crystal, which should give zero, µΩ·cm": 1.4, "states at the Fermi level, per eV and atom": 0.35, "the perfect crystal's states there": 0.39}, "LDA": {"the residual resistivity, in µΩ·cm": 245, "the same from each cell alone, µΩ·cm": [234, 253, 248], "the same from η of 0.2 to 0.6 eV, µΩ·cm": 248, "the same for the perfect crystal, which should give zero, µΩ·cm": 1.4, "states at the Fermi level, per eV and atom": 0.35, "the perfect crystal's states there": 0.4}}, "the methods' range, as % of their mean": 8, "the resistivity over the number of defects for each 100 of all the sites, µΩ·cm": {"r²SCAN": 22, "PBEsol": 21, "LDA": 21}, "each element's rough share of the states at the Fermi level within the atoms' spheres, in r²SCAN, %": {"Ti": 55, "Si": 15, "Re": 30}, "the relaxed cells, in PBEsol": {"density, g/cm³": 6.35, "the perfect crystal's density, g/cm³": 4.18, "swelling over the perfect crystal with as many sites, % by volume (unsure by 0.5 points or more)": -3.0, "the largest principal strain of any cell against the perfect crystal, at equal volumes, % (unsure by up to 2 points)": 1.8, "rms move of the atoms from their sites, Å": 0.04, "shortest and typical distance from an atom of the first element to the nearest of the second, Å": {"Re–Re": [3.11, 3.17], "Re–Ti": [3.11, 3.15], "Re–Si": [2.47, 2.52], "Ti–Ti": [3.07, 3.13], "Ti–Si": [2.5, 2.52], "Si–Si": [2.43, 2.48]}}, "the first cell": {"vectors, Å": [[-4.629, -12.175, 4.282], [4.618, 4.054, 12.825], [-11.56, 8.11, 4.279]], "atoms, Å": [["Si", -15.04, -3.3, 10.65], ["Si", -3.5, -8.86, 6.42], ["Si", -13.87, -2.74, 12.85], ["Si", -2.34, -5.36, 8.54], ["Si", -3.47, -3.35, 6.43], ["Si", -3.44, -0.7, 6.43], ["Si", -2.31, -2.73, 8.55], ["Si", -2.31, 2.72, 8.56], ["Si", -1.15, 0.74, 6.4], ["Si", -1.17, 3.33, 6.44], ["Si", 0.02, 1.26, 8.57], ["Si", -4.64, -5.34, 12.82], ["Si", -3.47, -7.39, 10.73], ["Si", -3.47, -4.78, 10.7], ["Si", -2.32, -6.8, 12.84], ["Si", -2.32, -1.32, 12.83], ["Si", -1.15, -3.35, 10.67], ["Si", -1.16, -0.73, 10.71], ["Si", -0.01, -2.78, 12.8], ["Si", -0.02, 2.78, 12.85], ["Si", 1.14, 0.77, 10.71], ["Si", 1.14, 3.29, 10.7], ["Si", 2.28, 1.34, 12.84], ["Si", -2.34, -5.41, 17.1], ["Si", -1.17, -7.43, 14.96], ["Si", -1.16, -4.82, 14.96], ["Si", -4.64, -10.87, 4.26], ["Si", -4.6, -5.34, 4.27], ["Si", 1.16, -3.28, 14.94], ["Si", 1.15, -0.79, 14.97], ["Si", -2.32, -6.84, 4.29], ["Si", -2.33, -1.33, 4.31], ["Si", -1.17, -3.3, 2.15], ["Si", -1.14, -0.75, 2.17], ["Si", -11.57, 5.39, 8.56], ["Si", -4.61, -9.39, 8.54], ["Si", -5.76, 0.74, 6.43], ["Si", -5.76, 3.32, 6.4], ["Si", -4.63, 1.29, 8.55], ["Si", -9.26, -5.37, 12.82], ["Si", -3.47, 4.77, 6.41], ["Si", -8.12, -4.77, 10.68], ["Si", -2.31, 5.38, 8.6], ["Si", -6.95, -1.33, 12.81], ["Si", -5.8, -3.33, 10.7], ["Si", -5.8, -0.7, 10.7], ["Si", -4.64, -2.78, 12.82], ["Si", -4.64, 2.76, 12.83], ["Si", -3.47, 0.73, 10.7], ["Si", -3.47, 3.32, 10.68], ["Si", -2.34, 1.31, 12.83], ["Si", -2.31, 6.79, 12.83], ["Si", -1.17, 4.83, 10.72], ["Si", -5.78, -4.84, 14.95], ["Si", -0.02, 5.32, 12.85], ["Si", -4.63, -1.36, 17.09], ["Si", -3.45, -3.32, 14.95], ["Si", -3.47, -0.76, 14.97], ["Si", -2.31, -2.74, 17.08], ["Si", -6.92, -1.26, 4.3], ["Si", -1.16, 0.77, 14.97], ["Si", -1.17, 3.27, 14.99], ["Si", -4.63, -2.8, 4.29], ["Si", -4.65, 2.79, 4.3], ["Si", -3.47, 0.71, 2.15], ["Si", -8.09, -8.87, 6.39], ["Si", -2.32, 1.34, 4.26], ["Si", -6.95, -5.32, 8.56], ["Si", -5.82, -7.36, 6.39], ["Si", -5.81, -4.82, 6.44], ["Si", -4.62, -6.85, 8.6], ["Si", -4.63, -1.29, 8.56], ["Si", -8.1, 4.78, 6.39], ["Si", -8.12, 7.38, 6.41], ["Si", -6.95, 5.33, 8.52], ["Si", -11.61, -1.3, 12.85], ["Si", -10.42, -3.3, 10.7], ["Si", -10.41, -0.73, 10.67], ["Si", -9.27, -2.73, 12.84], ["Si", -9.27, 2.79, 12.82], ["Si", -8.12, 0.76, 10.71], ["Si", -8.11, 3.32, 10.69], ["Si", -6.94, 1.31, 12.84], ["Si", -6.95, 6.86, 12.84], ["Si", -5.77, 4.81, 10.71], ["Si", -5.78, 7.36, 10.68], ["Si", -4.64, 5.31, 12.85], ["Si", -9.25, -1.33, 17.13], ["Si", -8.1, -3.33, 14.97], ["Si", -8.11, -0.78, 14.96], ["Si", -6.95, -2.76, 17.09], ["Si", -6.92, 2.72, 17.1], ["Si", -5.79, 0.72, 14.96], ["Si", -5.79, 3.32, 14.98], ["Si", -4.61, 1.31, 17.1], ["Si", -9.21, 2.77, 4.27], ["Si", -3.48, 4.73, 14.98], ["Si", -3.47, 7.38, 14.96], ["Si", -6.94, 1.23, 4.29], ["Si", -11.54, -5.33, 8.53], ["Si", -10.38, -7.37, 6.39], ["Si", -10.39, -4.83, 6.39], ["Si", -9.27, -6.84, 8.51], ["Si", -9.25, -1.29, 8.55], ["Si", -8.11, -3.34, 6.41], ["Si", -8.09, -0.72, 6.43], ["Si", -6.94, -2.79, 8.56], ["Si", -6.96, 2.78, 8.57], ["Si", -12.72, 0.7, 10.71], ["Si", -1.16, -4.76, 6.4], ["Si", -11.59, 1.32, 12.83], ["Si", 0.03, -1.26, 8.57], ["Si", -10.41, 4.8, 10.68], ["Si", -10.42, 7.38, 10.72], ["Si", -9.24, 5.32, 12.82], ["Si", 2.31, 2.76, 8.56], ["Si", -8.05, 8.85, 10.72], ["Si", -12.71, -0.74, 14.98], ["Si", -6.93, 9.36, 12.86], ["Si", 0.0, -5.38, 12.81], ["Si", -10.41, 0.75, 14.96], ["Si", -10.4, 3.29, 14.96], ["Si", -9.24, 1.27, 17.08], ["Si", -9.26, 6.79, 17.13], ["Si", -8.1, 4.77, 14.95], ["Si", -8.08, 7.39, 14.98], ["Si", -6.92, 5.32, 17.13], ["Si", -6.95, 10.86, 17.12], ["Si", -5.78, 8.85, 14.99], ["Si", -10.41, -0.79, 19.26], ["Si", -9.23, 5.37, 4.28], ["Si", -13.85, -1.28, 8.53], ["Si", -8.09, 0.79, 19.22], ["Si", -12.71, -0.78, 6.41], ["Si", -11.55, -2.78, 8.54], ["Si", -11.57, 2.74, 8.55], ["Si", -10.43, 0.71, 6.42], ["Si", -10.43, 3.31, 6.44], ["Si", -9.26, 1.28, 8.55], ["Si", -9.24, 6.83, 8.54], ["Ti", -1.17, -6.12, 10.69], ["Ti", -2.36, -8.1, 8.58], ["Ti", -1.16, 2.06, 10.7], ["Ti", -2.27, 0.01, 8.55], ["Ti", -3.48, -6.1, 14.98], ["Ti", -1.14, -2.08, 14.95], ["Ti", -2.3, -4.06, 12.81], ["Ti", -3.47, -2.02, 2.18], ["Ti", -5.78, -10.15, 6.39], ["Ti", 2.31, 4.08, 12.85], ["Ti", -1.14, -2.04, 6.43], ["Ti", -2.34, -4.04, 4.28], ["Ti", -3.49, 6.11, 10.7], ["Ti", -5.78, -2.03, 14.94], ["Ti", -6.98, -4.07, 12.82], ["Ti", -3.47, 2.01, 14.99], ["Ti", -4.64, -0.01, 12.84], ["Ti", -2.33, 4.05, 12.84], ["Ti", -8.08, -6.09, 6.41], ["Ti", -3.44, 2.02, 6.4], ["Ti", -4.62, 0.02, 4.3], ["Ti", -3.46, -2.04, 10.69], ["Ti", -4.64, -4.05, 8.57], ["Ti", -10.41, -2.02, 15.0], ["Ti", -8.1, 2.05, 14.95], ["Ti", -6.96, 4.03, 12.84], ["Ti", -8.08, -2.11, 19.26], ["Ti", -4.63, 8.1, 12.83], ["Ti", -10.41, -2.03, 6.41], ["Ti", -4.61, 4.01, 17.13], ["Ti", -6.94, 4.08, 4.25], ["Ti", -8.14, -2.05, 10.69], ["Ti", -9.26, -4.06, 8.55], ["Ti", -5.8, 2.02, 10.69], ["Ti", -6.95, 0.01, 8.57], ["Ti", -11.55, 4.05, 12.8], ["Ti", -8.11, 10.12, 14.99], ["Ti", -9.23, 8.12, 12.86], ["Ti", -10.39, 1.98, 19.22], ["Ti", -11.56, -0.02, 17.11], ["Ti", -12.74, 2.02, 6.43], ["Ti", -10.37, 6.07, 6.44], ["Ti", -10.42, 2.04, 10.69], ["Ti", -11.59, 0.03, 8.56], ["Ti", -9.23, 4.1, 8.53], ["Re", -0.03, 4.05, 8.59], ["Re", -0.01, 0.01, 12.86], ["Re", -3.56, -6.11, 6.43], ["Re", -4.6, -8.15, 4.26], ["Re", 1.18, 2.01, 6.39], ["Re", 0.08, 0.03, 4.25], ["Re", -4.65, 4.09, 8.54], ["Re", -1.16, 6.08, 15.02], ["Re", -4.6, -4.04, 17.06], ["Re", -5.78, -2.03, 6.43], ["Re", -6.91, -4.13, 4.28], ["Re", -5.84, -6.12, 10.7], ["Re", -6.94, -8.16, 8.54], ["Re", -11.63, -4.02, 12.82], ["Re", -9.31, -0.05, 12.82], ["Re", -5.81, 6.05, 15.01], ["Re", -6.94, -0.03, 17.11], ["Re", -8.07, 2.07, 6.41], ["Re", -5.79, 6.06, 6.36], ["Re", 1.22, -2.02, 10.7], ["Re", -9.22, 4.04, 17.1], ["Re", -6.94, 8.09, 17.15], ["Re", -12.77, -2.01, 10.7], ["Re", -13.85, -4.07, 8.54], ["Re", -8.09, 6.09, 10.65]]}, "run_times": ["relaxations with the learned potential PET-MAD, and not DFT, 4 runs (210 atoms): 24 to 32 s each on 4 vCPUs (AMD EPYC, Intel Xeon).", "PBEsol relaxation, in VASP, 4 runs (210 atoms): 601 to 5,749 s each on 32 vCPUs (AMD EPYC, Intel Xeon).", "r²SCAN single point with optical matrix elements, in VASP, 6 runs (210 atoms): 2,737 to 5,866 s each on 32 vCPUs (AMD EPYC).", "PBEsol single point with optical matrix elements, in VASP, 6 runs (210 atoms): 1,251 to 2,695 s each on 32 vCPUs (AMD EPYC).", "LDA single point with optical matrix elements, in VASP, 6 runs (210 atoms): 875 to 3,039 s each on 32 vCPUs (AMD EPYC, Intel Xeon)."]}